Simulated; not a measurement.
{"formula": "Pd2Au6Sn", "space_group": "P4_2/mnm", "property": "relaxed structure and formation energy", "method": {"name": "r²SCAN", "program": "dft", "known_error": "On alloys and other crystals with few anions or none in our tests, it missed measured formation enthalpies by 0.05 eV per atom and volumes by 1.5% on average. Its competing phases and elements may have used any of our builds. Put on one zero, their energies agreed within 0.13 meV per atom in nine of ten, but about one magnetic run in fifty ended in another state."}, "notes": ["A learned potential took the relaxation's first steps, and DFT finished it. No distortion of lower symmetry was looked for, except any that an order of spins or orbitals brings, so the crystal may be unstable against one.", "The values with spin–orbit coupling rest on a further run, with no atom moved. All the others leave it out.", "The hull is built from a list of measured and predicted phases of these elements, in the same method. Most of those were relaxed by a learned potential and then loosely by DFT, which in a few left the potential's cell as it was.", "In our tests the cohesive energies of 22 transition metals missed by 0.4 eV per atom on average, and a compound carries its elements' errors in proportion.", "The states at the Fermi level are averaged over about 0.1 eV.", "A label such as Au1 counts that element's sites, in the structure's order.", "The formation energy is relative to fcc Pd (ferromagnetic in r²SCAN, unlike the real metal; the moments lower that metal by about 10 meV per Pd atom), fcc Au and grey Sn.", "Our list of phases has no other structure of this formula, so none was compared.", "r²SCAN puts grey tin, the reference for Sn, about 0.1 eV per atom too far below white tin, the metal (against the real difference in Mehl et al., arXiv:2010.07168). So a metal's formation energy can be about 0.1 eV too high for each Sn atom, as our fit to measured intermetallics also finds, with a wide scatter. That changes its energy above the hull only where elemental Sn is a competing phase."], "structure": {"cell": {"a": 8.672, "c": 4.153}, "sites": [["Pd", "4f", 0.3605, 0.3605, 0], ["Au", "4g", 0.3093, 0.6907, 0], ["Au", "8i", 0.0168, 0.3336, 0], ["Sn", "2a", 0, 0, 0]], "relaxed_in": "r²SCAN", "before_relaxation": {"source": "a calculated one from the Alexandria database", "space_group": "P4_2/mnm", "cell": {"a": 8.687, "c": 4.256}, "sites": [["Pd", "4f", 0.3613, 0.3613, 0], ["Au", "4g", 0.3081, 0.6919, 0], ["Au", "8i", 0.0195, 0.3339, 0], ["Sn", "2a", 0, 0, 0]]}}, "values": {"formation_energy_eV_per_atom": -0.144, "energy_above_hull_meV_per_atom": 32, "cohesive_energy_eV_per_atom": 3.7, "band_gap_eV": 0.0, "states_at_fermi_level_per_eV_per_atom": 0.35, "unenhanced_sommerfeld_coefficient_mJ_per_K2_per_mol_of_atoms": 0.83, "density_g_per_cm3": 16.09, "volume_Å3_per_atom": 17.35, "magnetic_order": "none", "formation_energy_with_spin_orbit_eV_per_atom": -0.144, "band_gap_with_spin_orbit_eV": 0.0, "states_at_fermi_level_with_spin_orbit_per_eV_per_atom": 0.35, "dimensions_of_bonding": 3, "is_polar": false, "nearest_neighbours_Å": {"Pd–Sn": 2.69, "Au–Au": 2.84}, "neighbours": {"Pd": "2 Sn at 2.69 Å and 10 Au at 2.90 to 3.00 Å", "Au1": "6 Au (2 at 2.84 and 4 at 2.85 Å), 4 Pd (2 at 2.90 and 2 at 2.94 Å) and 2 Sn at 3.13 Å [cuboctahedron]", "Au2": "8 Au at 2.84 to 2.92 Å, 1 Sn at 2.90 Å and 3 Pd (1 at 2.99 and 2 at 3.00 Å) [cuboctahedron]", "Sn": "4 Pd at 2.69 Å and 8 Au (4 at 2.90 and 4 at 3.13 Å) [cuboctahedron]"}, "shortest_distances_of_other_pairs_Å": {"Pd–Pd": 3.42}, "lowest_mixture_of_other_formulas": [{"formula": "Au", "share_of_atoms": 0.667}, {"formula": "Pd2Sn", "space_group": "Pnma", "share_of_atoms": 0.333, "formation_energy_eV_per_atom": -0.528, "structure_is_from": "the Materials Project"}], "energy_above_that_mixture_meV_per_atom": 32}, "notes_on_the_results": {"notes": ["The relaxed crystal is itself among the listed phases, one from Alexandria.", "No lower state came from starting with parallel spins."]}, "run_times": {"relaxation_and_ground_state": ["The learned potential PET-MAD, first guess at the structure, which DFT may not use (18 atoms): 7 s on 4 vCPUs (AMD EPYC).", "r²SCAN single point, 5 runs (18 atoms): from 19 s (32 k-points, spin-polarised) to 45 s (108 k-points, spin-polarised, light settings) on 4 vCPUs (Intel Xeon), summing to 2.6 min.", "r²SCAN relaxation (18 atoms, 108 k-points, 6 steps): 23 s on 16 vCPUs (Intel Xeon).", "r²SCAN single point with band energies (18 atoms, 160 k-points, bands at 93 k-points): 34 s on 16 vCPUs (Intel Xeon).", "r²SCAN single point with density of states (18 atoms, 64 k-points, 512-point k-mesh for the density of states): 8 s on 16 vCPUs (AMD EPYC).", "r²SCAN+SOC single point with density of states (18 atoms, 64 k-points, 512-point k-mesh for the density of states): 35 s on 16 vCPUs (AMD EPYC).", "Together these used 37 vCPU-minutes."]}}